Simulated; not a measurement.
{"formula": "Rb2BaInSb2", "space_group": "Pmc2_1", "property": "Bader charges", "method": {"name": "r²SCAN+rVV10, with Bader's analysis of the density", "program": "our DFT code", "known_error": "In our tests on over 100 crystals, our DFT code's and VASP's mean charges of an element differed by 0.01 e in the median, and by about 0.3 e at most, in perchlorates, where our DFT code's match a calculation with all the electrons."}, "notes": ["Sites are numbered by element in the order of the structure's list, and are given only where an element's atoms differ by 0.05 e or more.", "A Bader charge is not an oxidation state: in a salt it's usually smaller, and in an alloy it also counts how the atoms share the space.", "Our own script averages the atoms' charges, and gives any maximum of the density on a bond between two like atoms of a non-metal or metalloid to those atoms.", "Electrons between the atoms, as in an electride, count as an atom's unless the density has a maximum there.", "The values leave out spin–orbit coupling."], "structure": {"cell": {"a": 4.912, "b": 10.015, "c": 9.524}, "sites": [["Rb", "2a", 0, 0.176, 0], ["Rb", "2b", 0.5, 0.0809, 0.3255], ["Ba", "2a", 0, 0.4572, 0.3909], ["In", "2b", 0.5, 0.3169, 0.7126], ["Sb", "2a", 0, 0.1731, 0.6154], ["Sb", "2b", 0.5, 0.4095, 0.12]], "relaxed_in": "r²SCAN+rVV10", "starting_structure": "a calculated one from the Alexandria database"}, "values": {"mean_charges_e": {"Rb": 0.7, "Ba": 1.28, "In": 0.03, "Sb": -1.36}, "charges_of_unlike_sites_e": {"Sb1": -1.29, "Sb2": -1.43}, "mean_basin_volumes_Å3": {"Rb": 31.8, "Ba": 30.8, "In": 33.1, "Sb": 53.4}}, "ground_state": {"method": "r²SCAN+rVV10", "program": "our DFT code", "energy_above_hull_meV_per_atom": 28, "magnetic_order": "none"}, "run_times": {"this_property": ["Our DFT code, r²SCAN+rVV10 single point with Bader charges (12 atoms, 192 k-points): 14 s on 16 vCPUs (AMD EPYC)."]}}